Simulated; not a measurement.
{"formula": "La2Cu2O5", "space_group": "Ima2", "property": "magnetic moments under pressure", "method": {"name": "r²SCAN, from cells of slightly less and more volume with the shape and atoms relaxed, at 0 K", "program": "dft", "known_error": "In our tests of r²SCAN on three strongly magnetic metals, the net moment's fall with pressure was within 12% of the measured one in two of them, but three times too small in YFe₂, and in 29 crystals whose d ln m/d ln V was 1 or more, another meta-GGA found no magnetic order in half, and typically differed by a factor of two in the rest."}, "notes": ["The remaining notes are on the crystal's structure and ground state.", "Without a U, r²SCAN can turn an insulating oxide or halide with moments into a metal.", "r²SCAN can give a metal moments that are too large, or that the real one lacks, and can choose the wrong order."], "caution": "Some of these results are doubtful; see the notes after them.", "values": {"log_moment_slope_with_log_volume": 0.91, "hydrostatic_bulk_modulus_GPa": 144}, "structure": {"cell": {"a": 16.539, "b": 5.353, "c": 5.338}, "sites": [["La", "8c", 0.1117, 0.0028, 0], ["Cu", "4a", 0, 0, 0.5016], ["Cu", "4b", 0.25, 0.534, 0.0434], ["O", "4b", 0.25, 0.5708, 0.4246], ["O", "8c", 0.0046, 0.7483, 0.2538], ["O", "8c", 0.139, 0.0202, 0.4996]], "relaxed_in": "r²SCAN", "starting_structure": "a calculated one from the Materials Project"}, "ground_state": {"method": "r²SCAN", "program": "dft", "energy_above_hull_meV_per_atom": 75, "magnetic_order": "antiferromagnetic", "kind_of_order_is_decided_in_this_method": false}, "notes_on_the_results": {"notes": ["With 2% less and more volume (steps of 0.02 in ln V), and the shape and atoms relaxed, in the same magnetic order, the pressure changes by +3.05 and −2.69 GPa, which is a bulk modulus of 144 GPa. Each 1% of volume changes a by 0.27%, b by 0.39% and c by 0.34%.", "The integral of the spin density's size, which is 0.17 μB per atom, changes by −1.83% when squeezed and by +1.80% when stretched, so d ln m/d ln V is 0.91.", "Its elastic constants didn't settle whether the structure is mechanically stable, and these results are for it with its symmetry kept.", "The remaining notes are on the crystal's structure and ground state.", "Another structure of this formula, a measured one (COD 2005541) in space group Pbam, lies 60 meV per atom below the crystal.", "The magnetic order is undecided, since the lowest states are too close to rank with confidence."]}, "run_times": {"this_property": ["r²SCAN relaxation in a fixed cell, 8 runs (36 atoms, 196 k-points, spin-polarised): from 84 s (4 steps) to 6.4 min (6 steps) on 16 vCPUs, summing to 25 min."]}}